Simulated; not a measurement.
{"formula": "Ba3Pu2O7", "space_group": "C2/m", "property": "altermagnetism and spin splitting", "method": {"name": "r²SCAN+U (U = 1 eV on Pu)", "program": "dft", "known_error": "Its classing of a given order agreed with a second analysis for all 137 antiferromagnets in our tests, so it is as sure as the calculated order and structure."}, "notes": ["These values belong to the calculated collinear order, which may well not be the real one, and another order would have others.", "In the calculated order, spins are opposed in all of the Pu–Pu pairs at 4.43 Å and in none at 6.24 Å. The real crystal's pattern can be another.", "The values leave out spin–orbit coupling.", "The remaining notes are on the crystal's structure and ground state.", "The moments on plutonium are the spins alone, without the orbital moment, which opposes the spin and is usually as large or larger. The real moments on plutonium, and their order, may be quite different, or they may vanish.", "An order of f orbitals can distort a crystal far more here than it really does.", "With spin–orbit coupling a gap in r²SCAN+U is usually too narrow, so it needn't be nearer the real one than the gap without.", "r²SCAN+U can choose the wrong magnetic order, or give one to a crystal that really has none."], "caution": "The crystal's structure or ground state is in some doubt; see the notes after the results.", "values": {"is_altermagnet": false, "largest_spin_moment_within_a_sphere_μB": 3.55}, "structure": {"cell": {"a": 6.284, "b": 6.231, "c": 11.531, "beta": 105.58}, "sites": [["Ba", "2a", 0, 0, 0], ["Ba", "4i", 0.1764, 0, 0.3738], ["Pu", "4i", 0.399, 0, 0.8006], ["O", "2b", 0, 0.5, 0], ["O", "4i", 0.2812, 0, 0.6016], ["O", "8j", 0.1496, 0.2491, 0.8041]], "relaxed_in": "r²SCAN+U (U = 1 eV on Pu)", "starting_structure": "a calculated one from the Alexandria database"}, "ground_state": {"method": "r²SCAN+U", "program": "dft", "energy_above_hull_meV_per_atom": 25, "magnetic_order": "antiferromagnetic"}, "notes_on_the_results": {"notes": ["It isn't an altermagnet, since a translation takes one spin's atoms to the other's, which makes the two spins' bands the same at every k-point. None of the orders that were searched is one.", "The remaining notes are on the crystal's structure and ground state.", "The crystal's relaxation began in space group I4/mmm with 12 atoms in the primitive cell, and didn't keep that symmetry.", "The crystal lies 25 meV per atom above another structure of this formula, one built by analogy in space group Cmcm.", "In rougher runs, whose k-points may differ, another magnetic order lies only 1.9 meV per Pu above the one that is given, and has a gap in r²SCAN+U that is about 0.4 eV narrower."]}}